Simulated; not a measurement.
{"formula": "GaAlAs2", "space_group": "P-4m2", "property": "point defect", "of": {"defect": "As on Al's site"}, "method": {"name": "r²SCAN supercell at one k-point, searched from several starting structures in PBEsol, corrected for its size, and set against HSE06's band edges, with the energies of the states that are stable or nearly so from a larger supercell of 96 atoms", "program": "VASP 6.6.1, with our DFT code for the band edges and the permittivity, and pydefect 0.10.1 for the correction", "known_error": "This sort of defect wasn't checked systematically, but donors' levels deeper than 0.1 eV were 0.4 eV from measured ones on average, and anion vacancies' 0.6 eV; formation energies were 0.5 eV off for Schottky and Frenkel pairs, nearly all in halides, and a like calculation of neutral oxygen vacancies was 0.8 eV off; those tests had no larger supercell."}, "notes": ["Charges from +2 to −4 were calculated, in a supercell of 48 atoms whose images lie 10.6 Å apart. There, at one mean-value k-point, away from Γ, VASP relaxed 22 defect structures with PBEsol, and then, with r²SCAN, the best at each charge that the defect held. A relaxation stops, often at its first step in the second functional, once it is predicted to gain under 4 meV more in the first or 8 meV in the second, and that gain is counted. One that runs out of steps may have up to 50 meV left. The size correction (after Kumagai and Oba) uses a static permittivity of 11.7 to 11.8 by axis.", "Only the nearest neighbours are listed, so longer bonds may be left out.", "The remaining notes are on the crystal's structure and ground state.", "The gap in r²SCAN is typically 20 to 30% too narrow, by our tests."], "caution": "Some of these results are doubtful; see the notes after them.", "structure": {"cell": {"a": 4.013, "c": 5.668}, "sites": [["Ga", "1a", 0, 0, 0], ["Al", "1c", 0.5, 0.5, 0.5], ["As", "2g", 0, 0.5, 0.2507]], "relaxed_in": "r²SCAN", "starting_structure": "an ordered model of a disordered alloy, made by putting other elements into a structure from the Materials Project or the Crystallography Open Database and relaxing it with the learned potential PET-OMat"}, "values": {"host_band_gap_eV": 1.84, "stable_charges": [2, 1, 0], "transition_levels": [{"charges": "+2/+1", "above_valence_band_eV": 0.5, "below_conduction_band_eV": 1.34}, {"charges": "+1/0", "above_valence_band_eV": 0.96, "below_conduction_band_eV": 0.89}], "formation_energy_with_fermi_level_at_valence_band_top_eV": {"+2": 0.06, "+1": 0.56, "0": 1.52, "-1": 3.51, "-2": 5.58}, "formation_energy_with_fermi_level_in_mid_gap_eV": 1.48, "growth_for_these_energies": {"favours_the_defect": "most", "chemical_potentials_from_elements_at_0_K_eV": {"As": 0.0, "Al": -1.25}, "in_equilibrium_with": ["elemental As", "solid GaAs from the Materials Project"]}, "opposite_growth": {"chemical_potentials_from_elements_at_0_K_eV": {"As": -0.91, "Al": -0.34}, "in_equilibrium_with": ["elemental Ga", "solid AlAs from the Materials Project"], "adds_to_formation_energy_eV": 1.81}, "unpaired_electrons": {"+2": 0, "+1": 1, "0": 0}, "capture_of_a_carrier": {"charge_before": 0, "captures": "hole", "zero_phonon_line_eV": 0.96, "relaxation_energy_eV": 0.12, "mean_phonon_energy_meV": 29, "huang_rhys_factor": 4.3, "classical_barrier_to_nonradiative_capture_eV": 1.39, "emission_peak_if_radiative_eV": 0.83, "emission_width_at_300_K_eV": 0.2}}, "ground_state": {"method": "r²SCAN", "program": "our DFT code", "energy_above_hull_meV_per_atom": 4, "magnetic_order": "none"}, "notes_on_the_results": {"notes": ["Aligned by the mean electrostatic potential, HSE06's valence-band top lies 0.20 eV below r²SCAN's, and its conduction-band bottom 0.19 eV above r²SCAN's, whose gap is 1.45 eV with the supercell's settings. Unless it is said below, a deep level stays put while those edges move, so its depth changes by that edge's shift.", "With r²SCAN, VASP also relaxed the states that are stable or nearly so in a larger supercell, of 96 atoms whose images lie 13.9 Å apart, and corrected them likewise. That changed their energies by −0.01 eV at +2, −0.01 eV at +1, −0.02 eV at 0 and 0.00 eV at −1. The results include those changes, while the structures, the relaxation that follows a capture and any other state's energy are the first cell's. Counting from the valence-band top, the first cell alone gave (+2/+1) at 0.50 eV; (+1/0) at 0.96 eV.", "No negative state was found to be stable in the gap (though the crossing (0/−1) lies only 0.15 eV inside the conduction band).", "At a charge of +2, it has 4 As at 2.48 Å, where Al had 4 As at 2.45 Å. At a charge of +1, with one unpaired electron and 81% of the atoms' spin on five As, it has 4 As at 2.54 Å, where Al had 4 As at 2.45 Å. At a charge of 0, it has 4 As at 2.56 to 2.60 Å, where Al had 4 As at 2.45 Å.", "At a charge of −2 it or the atoms near it can rearrange, but the best such structure that was found misses being stable by 0.37 eV where it comes nearest: it has 3 As at 2.61 Å and 1 Al at 2.72 Å, where Al had 4 As at 2.45 Å, and lies 1.0 Å off the site.", "These energies put the crystal 4 meV per atom above its competing phases of other formulas, which is within the functional's error, so it is taken as level with them, which narrows the chemical potentials' range or fixes them.", "At a charge of 0 the defect can capture a hole from the valence-band top, which frees 0.96 eV. The atoms then move, by 1.7 amu^½ Å in mass-weighted distance, and give 0.12 eV to phonons, so the emission peaks at 0.83 eV. Of that relaxation, 0.03 eV is the correction for the cell's size, mostly for the ions' polarisation beyond it. The motion and its forces are only those within the cell. By the forces that set off that motion, the phonons' mean energy is 29 meV, and so the Huang–Rhys factor is 4.3. That makes the band 0.14 eV wide at half its height in the cold, and 0.20 eV at 300 K. The two states' parabolas cross 1.4 eV up, which is the classical barrier to capture without light. Any error in HSE06's gap passes into these energies. Stiff modes rule the phonons' mean energy, so the Huang–Rhys factor is a lower bound. In our tests in GaN, this method's emission peaks were 0.15 to 0.9 eV too low.", "These numbers aren't settled, and are only for information. With the Fermi level at the valence-band top, the formation energy came out at 10.86 eV at a charge of −4.", "With the Fermi level at the valence-band top, the formation energy is 8.08 eV at a charge of −3. By these runs that charge is never stable, and in a larger cell the defect may not keep it.", "Another form of this crystal is 1 meV per atom lower, so this one may be unstable to a distortion that this supercell can't hold."]}, "run_times": {"this_property": ["Our DFT code, r²SCAN single point (4 atoms, 96 k-points): 5 s on 4 vCPUs (AMD EPYC).", "Our DFT code, HSE06 single point with band energies (4 atoms, 245 k-points, bands at 2 k-points): 21 s on 16 vCPUs (AMD EPYC).", "Our DFT code, r²SCAN single point with band energies (4 atoms, 245 k-points, bands at 4 k-points): 5 s on 4 vCPUs (AMD EPYC).", "Our DFT code, r²SCAN DFPT Γ-point phonons, permittivity and Born charges with their ground state (4 atoms, 150 k-points, 968-point k-mesh for the density and further k-points of its own for the field's response): 52 s on 4 vCPUs (AMD EPYC).", "pydefect, finite-size charge corrections, 29 runs: 2 to 3 s each on 4 vCPUs, summing to 67 s.", "Its runs, timed or not, include those on the perfect crystal, and any on an element, but not those behind its hull of competing phases."]}}